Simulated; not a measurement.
{"material": "amorphous Ta₀.₈Hf₀.₂O₂.₀₆N₀.₂₃ on 4H-SiC", "family": "amorphous insulators on GaN and silicon carbide", "design": {"channel": "4H-SiC", "host": "Ta", "guest": "Hf", "share": 0.2, "nitrogen": 0.1}, "what": "one periodic stack of amorphous Ta₀.₈Hf₀.₂O₂.₀₆N₀.₂₃ and 4H-SiC(0001), with two interfaces", "formula": "Hf6Ta24C120H24N8O72Si120", "method": "Quenched from the melt with the learned potential PET-MAD, and partly relaxed in r²SCAN with the channel's inner planes held. The barriers use this stack's line-up, HSE06 edges for the channel, and dielectric-dependent PBE0 edges for the vibrating glass. The channel is two mirrored halves, whose backs are capped with hydrogen and face each other across a gap.", "check_against_measurements": {"summary": "Barriers for holes were compared with 18 photoemission values from three groups, mostly of simple oxides on GaN. A change of insulator within one group's values was 0.63 eV off, against 1.03 eV for predicting no change, but among the metal oxides alone it was hardly better than predicting no change. Barriers for electrons failed the same check (1.6 eV off, no better than no change), and oxynitrides, the interface's own dipole and the other properties are unchecked.", "properties": {"barrier for holes": {"bar": "missed, with an error in a change of 0.63 eV, where 0.5 was allowed and predicting no change gives 1.03", "least_change_taken_as_resolved": "0.65 eV"}}, "failed": {"barrier for electrons": "an error in a change of 1.63 eV, against a bar of 0.50 and 1.60 for predicting no change"}}, "known_limit": "Against 12 measured cases on GaN and SiC, ten of this method's conduction edges were within about 0.8 eV, as often high as low. MgO's was about 3 eV too low, and that of an oxide of Al and Ti 1.5 eV too high. So a change in the barrier for electrons between insulators was no better than predicting none.", "caveats": ["By our own rule, a cell is partly crystallised if its cations' strongest Bragg peak is over half a perfect crystal's. Glassy ones have 0.15 to 0.4 of it, and some lie between.", "The hybrid's gaps of these glasses can miss those of real films by about 2 eV either way. Silica's is 9.9 eV against a measured 8.9 (Afanas'ev and Stesmans, 2000), and MgO's barriers on GaN are 2.3 eV for holes and 0.1 for electrons, against a measured 1.2 and 2.8 (Supardan and colleagues, 2019)."], "quench_ps": 13.8, "partly_crystallised": false, "strongest_bragg_peak_of_the_cations": 0.243, "barriers_ev": {"electrons": 0.378, "holes": 1.546}, "r2scan_gap_at_one_k_point_ev": 2.728, "largest_force_left_ev_angstrom": 0.193, "structure_from_learned_potential": {"lattice_angstrom": [[9.228, 5.328, 0.0], [-9.228, 5.328, 0.0], [0.0, 0.0, 45.322]], "sites_fractional": [["Si", 0.9972, 0.5075, 0.6047], ["Si", 0.1726, 0.8406, 0.6053], ["Si", 0.9987, 0.0026, 0.6029], ["Si", 0.1644, 0.332, 0.6035], ["Si", 0.3304, 0.6668, 0.6074], ["Si", 0.333, 0.1693, 0.6051], ["Si", 0.4974, 0.5012, 0.6058], ["Si", 0.6688, 0.8395, 0.6052], ["Si", 0.5037, 0.0072, 0.6048], ["Si", 0.6691, 0.3351, 0.6046], ["Si", 0.8335, 0.668, 0.6053], ["Si", 0.8325, 0.1687, 0.6039], ["C", 0.168, 0.6707, 0.5918], ["C", 0.3365, 0.0054, 0.5908], ["C", 0.1674, 0.1673, 0.5898], ["C", 0.3322, 0.5022, 0.5914], ["C", 0.4987, 0.835, 0.5927], ["C", 0.5007, 0.3359, 0.5918], ["C", 0.6664, 0.6696, 0.5921], ["C", 0.8321, 0.0031, 0.5898], ["C", 0.6685, 0.1695, 0.59], ["C", 0.8312, 0.5031, 0.5902], ["C", 0.0012, 0.8344, 0.5917], ["C", 0.9988, 0.3378, 0.5917], ["Si", 0.1673, 0.6675, 0.5497], ["Si", 0.3339, 0.0011, 0.5492], ["Si", 0.1673, 0.1667, 0.5487], ["Si", 0.3334, 0.5009, 0.5495], ["Si", 0.4993, 0.8332, 0.5499], ["Si", 0.5, 0.3338, 0.5496], ["Si", 0.6664, 0.6669, 0.5497], ["Si", 0.8326, 0.0004, 0.5487], ["Si", 0.6668, 0.1669, 0.5488], ["Si", 0.8328, 0.5006, 0.5489], ["Si", 0.0003, 0.833, 0.5494], ["Si", 0.9996, 0.3342, 0.5493], ["C", 0.1667, 0.5, 0.5353], ["C", 0.3333, 0.8333, 0.5353], ["C", 0.1667, 1.0, 0.5353], ["C", 0.3333, 0.3333, 0.5353], ["C", 0.5, 0.6667, 0.5353], ["C", 0.5, 0.1667, 0.5353], ["C", 0.6667, 0.5, 0.5353], ["C", 0.8333, 0.8333, 0.5353], ["C", 0.6667, 1.0, 0.5353], ["C", 0.8333, 0.3333, 0.5353], ["C", 0.0, 0.6667, 0.5353], ["C", 0.0, 0.1667, 0.5353], ["Si", 0.1667, 0.5, 0.4936], ["Si", 0.3333, 0.8333, 0.4936], ["Si", 0.1667, 1.0, 0.4936], ["Si", 0.3333, 0.3333, 0.4936], ["Si", 0.5, 0.6667, 0.4936], ["Si", 0.5, 0.1667, 0.4936], ["Si", 0.6667, 0.5, 0.4936], ["Si", 0.8333, 0.8333, 0.4936], ["Si", 0.6667, 1.0, 0.4936], ["Si", 0.8333, 0.3333, 0.4936], ["Si", 0.0, 0.6667, 0.4936], ["Si", 0.0, 0.1667, 0.4936], ["C", 0.1667, 0.6667, 0.4796], ["C", 0.3333, 0.0, 0.4796], ["C", 0.1667, 0.1667, 0.4796], ["C", 0.3333, 0.5, 0.4796], ["C", 0.5, 0.8333, 0.4796], ["C", 0.5, 0.3333, 0.4796], ["C", 0.6667, 0.6667, 0.4796], ["C", 0.8333, 0.0, 0.4796], ["C", 0.6667, 0.1667, 0.4796], ["C", 0.8333, 0.5, 0.4796], ["C", 0.0, 0.8333, 0.4796], ["C", 0.0, 0.3333, 0.4796], ["Si", 0.1667, 0.6667, 0.438], ["Si", 0.3333, 0.0, 0.438], ["Si", 0.1667, 0.1667, 0.438], ["Si", 0.3333, 0.5, 0.438], ["Si", 0.5, 0.8333, 0.438], ["Si", 0.5, 0.3333, 0.438], ["Si", 0.6667, 0.6667, 0.438], ["Si", 0.8333, 0.0, 0.438], ["Si", 0.6667, 0.1667, 0.438], ["Si", 0.8333, 0.5, 0.438], ["Si", 0.0, 0.8333, 0.438], ["Si", 0.0, 0.3333, 0.438], ["C", 1.0, 0.5, 0.4242], ["C", 0.1667, 0.8333, 0.4242], ["C", 0.0, 0.0, 0.4242], ["C", 0.1667, 0.3333, 0.4242], ["C", 0.3333, 0.6667, 0.4242], ["C", 0.3333, 0.1667, 0.4242], ["C", 0.5, 0.5, 0.4242], ["C", 0.6667, 0.8333, 0.4242], ["C", 0.5, 1.0, 0.4242], ["C", 0.6667, 0.3333, 0.4242], ["C", 0.8333, 0.6667, 0.4242], ["C", 0.8333, 0.1667, 0.4242], ["Si", 1.0, 0.5, 0.3824], ["Si", 0.1667, 0.8333, 0.3824], ["Si", 0.0, 0.0, 0.3824], ["Si", 0.1667, 0.3333, 0.3824], ["Si", 0.3333, 0.6667, 0.3824], ["Si", 0.3333, 0.1667, 0.3824], ["Si", 0.5, 0.5, 0.3824], ["Si", 0.6667, 0.8333, 0.3824], ["Si", 0.5, 1.0, 0.3824], ["Si", 0.6667, 0.3333, 0.3824], ["Si", 0.8333, 0.6667, 0.3824], ["Si", 0.8333, 0.1667, 0.3824], ["C", 0.1667, 0.6667, 0.3685], ["C", 0.3333, 0.0, 0.3685], ["C", 0.1667, 0.1667, 0.3685], ["C", 0.3333, 0.5, 0.3685], ["C", 0.5, 0.8333, 0.3685], ["C", 0.5, 0.3333, 0.3685], ["C", 0.6667, 0.6667, 0.3685], ["C", 0.8333, 0.0, 0.3685], ["C", 0.6667, 0.1667, 0.3685], ["C", 0.8333, 0.5, 0.3685], ["C", 0.0, 0.8333, 0.3685], ["C", 0.0, 0.3333, 0.3685], ["H", 0.1667, 0.6667, 0.3449], ["H", 0.3333, 0.0, 0.3449], ["H", 0.1667, 0.1667, 0.3449], ["H", 0.3333, 0.5, 0.3449], ["H", 0.5, 0.8333, 0.3449], ["H", 0.5, 0.3333, 0.3449], ["H", 0.6667, 0.6667, 0.3449], ["H", 0.8333, 0.0, 0.3449], ["H", 0.6667, 0.1667, 0.3449], ["H", 0.8333, 0.5, 0.3449], ["H", 0.0, 0.8333, 0.3449], ["H", 0.0, 0.3333, 0.3449], ["Si", 0.0035, 0.5005, 0.0005], ["Si", 0.1649, 0.8329, 1.0], ["Si", 0.0015, 0.0032, 0.9994], ["Si", 0.1662, 0.3318, 0.9991], ["Si", 0.3332, 0.6669, 0.0003], ["Si", 0.3363, 0.167, 0.9986], ["Si", 0.5048, 0.5042, 0.9996], ["Si", 0.6664, 0.8375, 0.0], ["Si", 0.4985, 0.0024, 0.9988], ["Si", 0.6707, 0.3388, 0.0001], ["Si", 0.8383, 0.6707, 0.9986], ["Si", 0.8329, 0.1669, 0.0], ["C", 0.1684, 0.6677, 0.0142], ["C", 0.333, 0.0002, 0.0134], ["C", 0.1697, 0.1683, 0.0131], ["C", 0.3346, 0.4996, 0.0129], ["C", 0.4983, 0.8353, 0.0137], ["C", 0.5018, 0.336, 0.0133], ["C", 0.6703, 0.6704, 0.0132], ["C", 0.8343, 0.0016, 0.0139], ["C", 0.6665, 0.1688, 0.0132], ["C", 0.8374, 0.5039, 0.0136], ["C", 0.0002, 0.8361, 0.0136], ["C", 0.0008, 0.3323, 0.0138], ["Si", 0.1672, 0.6671, 0.0556], ["Si", 0.3334, 1.0, 0.0552], ["Si", 0.1673, 0.167, 0.0551], ["Si", 0.3335, 0.4996, 0.0552], ["Si", 0.4994, 0.8338, 0.0554], ["Si", 0.5001, 0.3338, 0.0552], ["Si", 0.6676, 0.6674, 0.0552], ["Si", 0.8336, 0.0002, 0.0554], ["Si", 0.6665, 0.167, 0.0552], ["Si", 0.8341, 0.5009, 0.0554], ["Si", 0.9996, 0.8338, 0.0553], ["Si", 0.0001, 0.3328, 0.0555], ["C", 0.1667, 0.5, 0.0693], ["C", 0.3333, 0.8333, 0.0693], ["C", 0.1667, 1.0, 0.0693], ["C", 0.3333, 0.3333, 0.0693], ["C", 0.5, 0.6667, 0.0693], ["C", 0.5, 0.1667, 0.0693], ["C", 0.6667, 0.5, 0.0693], ["C", 0.8333, 0.8333, 0.0693], ["C", 0.6667, 1.0, 0.0693], ["C", 0.8333, 0.3333, 0.0693], ["C", 0.0, 0.6667, 0.0693], ["C", 0.0, 0.1667, 0.0693], ["Si", 0.1667, 0.5, 0.1111], ["Si", 0.3333, 0.8333, 0.1111], ["Si", 0.1667, 1.0, 0.1111], ["Si", 0.3333, 0.3333, 0.1111], ["Si", 0.5, 0.6667, 0.1111], ["Si", 0.5, 0.1667, 0.1111], ["Si", 0.6667, 0.5, 0.1111], ["Si", 0.8333, 0.8333, 0.1111], ["Si", 0.6667, 1.0, 0.1111], ["Si", 0.8333, 0.3333, 0.1111], ["Si", 0.0, 0.6667, 0.1111], ["Si", 0.0, 0.1667, 0.1111], ["C", 0.1667, 0.6667, 0.125], ["C", 0.3333, 0.0, 0.125], ["C", 0.1667, 0.1667, 0.125], ["C", 0.3333, 0.5, 0.125], ["C", 0.5, 0.8333, 0.125], ["C", 0.5, 0.3333, 0.125], ["C", 0.6667, 0.6667, 0.125], ["C", 0.8333, 0.0, 0.125], ["C", 0.6667, 0.1667, 0.125], ["C", 0.8333, 0.5, 0.125], ["C", 0.0, 0.8333, 0.125], ["C", 0.0, 0.3333, 0.125], ["Si", 0.1667, 0.6667, 0.1667], ["Si", 0.3333, 0.0, 0.1667], ["Si", 0.1667, 0.1667, 0.1667], ["Si", 0.3333, 0.5, 0.1667], ["Si", 0.5, 0.8333, 0.1667], ["Si", 0.5, 0.3333, 0.1667], ["Si", 0.6667, 0.6667, 0.1667], ["Si", 0.8333, 0.0, 0.1667], ["Si", 0.6667, 0.1667, 0.1667], ["Si", 0.8333, 0.5, 0.1667], ["Si", 0.0, 0.8333, 0.1667], ["Si", 0.0, 0.3333, 0.1667], ["C", 1.0, 0.5, 0.1804], ["C", 0.1667, 0.8333, 0.1804], ["C", 0.0, 0.0, 0.1804], ["C", 0.1667, 0.3333, 0.1804], ["C", 0.3333, 0.6667, 0.1804], ["C", 0.3333, 0.1667, 0.1804], ["C", 0.5, 0.5, 0.1804], ["C", 0.6667, 0.8333, 0.1804], ["C", 0.5, 1.0, 0.1804], ["C", 0.6667, 0.3333, 0.1804], ["C", 0.8333, 0.6667, 0.1804], ["C", 0.8333, 0.1667, 0.1804], ["Si", 1.0, 0.5, 0.2222], ["Si", 0.1667, 0.8333, 0.2222], ["Si", 0.0, 0.0, 0.2222], ["Si", 0.1667, 0.3333, 0.2222], ["Si", 0.3333, 0.6667, 0.2222], ["Si", 0.3333, 0.1667, 0.2222], ["Si", 0.5, 0.5, 0.2222], ["Si", 0.6667, 0.8333, 0.2222], ["Si", 0.5, 1.0, 0.2222], ["Si", 0.6667, 0.3333, 0.2222], ["Si", 0.8333, 0.6667, 0.2222], ["Si", 0.8333, 0.1667, 0.2222], ["C", 0.1667, 0.6667, 0.2361], ["C", 0.3333, 0.0, 0.2361], ["C", 0.1667, 0.1667, 0.2361], ["C", 0.3333, 0.5, 0.2361], ["C", 0.5, 0.8333, 0.2361], ["C", 0.5, 0.3333, 0.2361], ["C", 0.6667, 0.6667, 0.2361], ["C", 0.8333, 0.0, 0.2361], ["C", 0.6667, 0.1667, 0.2361], ["C", 0.8333, 0.5, 0.2361], ["C", 0.0, 0.8333, 0.2361], ["C", 0.0, 0.3333, 0.2361], ["H", 0.1667, 0.6667, 0.2597], ["H", 0.3333, 0.0, 0.2597], ["H", 0.1667, 0.1667, 0.2597], ["H", 0.3333, 0.5, 0.2597], ["H", 0.5, 0.8333, 0.2597], ["H", 0.5, 0.3333, 0.2597], ["H", 0.6667, 0.6667, 0.2597], ["H", 0.8333, 0.0, 0.2597], ["H", 0.6667, 0.1667, 0.2597], ["H", 0.8333, 0.5, 0.2597], ["H", 0.0, 0.8333, 0.2597], ["H", 0.0, 0.3333, 0.2597], ["O", 0.8383, 0.6125, 0.8485], ["O", 0.3065, 0.665, 0.7306], ["Ta", 0.6995, 0.2054, 0.6724], ["O", 0.1099, 0.6278, 0.9136], ["Ta", 0.8041, 0.0873, 0.7436], ["N", 0.5459, 0.5822, 0.8511], ["O", 0.6767, 0.3602, 0.9641], ["O", 0.3969, 0.3111, 0.7], ["O", 0.6288, 0.893, 0.7448], ["O", 0.3514, 0.3789, 0.8085], ["O", 0.2399, 0.9336, 0.913], ["Ta", 0.032, 0.9378, 0.7132], ["O", 0.0373, 0.8079, 0.8003], ["N", 0.3318, 0.5448, 0.9116], ["Ta", 0.5065, 0.0857, 0.8398], ["O", 0.3705, 0.1455, 0.7636], ["O", 0.8284, 0.6624, 0.6423], ["O", 0.3687, 0.8519, 0.6873], ["N", 0.4861, 0.4975, 0.6445], ["Ta", 0.8743, 0.6265, 0.8089], ["O", 0.0071, 0.0178, 0.9634], ["O", 0.162, 0.3116, 0.6389], ["Ta", 0.4859, 0.7017, 0.7436], ["O", 0.8327, 0.8679, 0.6891], ["O", 0.4914, 0.5328, 0.7588], ["O", 0.331, 0.1734, 0.6421], ["Ta", 0.8877, 0.0472, 0.6704], ["O", 0.6347, 0.6443, 0.9133], ["N", 0.7785, 0.1077, 0.6987], ["Ta", 0.3608, 0.5159, 0.8708], ["O", 0.0604, 0.122, 0.6908], ["Hf", 0.7658, 0.7078, 0.8757], ["Ta", 0.1932, 0.9997, 0.7867], ["O", 0.6483, 0.1344, 0.7581], ["Ta", 0.3463, 0.9952, 0.67], ["O", 0.9627, 0.1341, 0.8427], ["O", 0.1481, 0.8197, 0.9647], ["O", 0.7863, 0.0382, 0.793], ["Ta", 0.5059, 0.6907, 0.9363], ["O", 0.7153, 0.5496, 0.6912], ["Ta", 0.1483, 0.4983, 0.9336], ["O", 0.6503, 0.4, 0.7497], ["Ta", 0.3208, 0.3434, 0.6648], ["O", 0.7055, 0.1571, 0.848], ["O", 0.9825, 0.5282, 0.6399], ["Ta", 0.1513, 0.2276, 0.8258], ["O", 0.1739, 0.635, 0.7863], ["O", 0.5146, 0.0326, 0.6408], ["O", 0.2562, 0.4524, 0.6873], ["Hf", 0.03, 0.7462, 0.9282], ["O", 0.7032, 0.6177, 0.7961], ["O", 0.8216, 0.3843, 0.6904], ["O", 0.9489, 0.2944, 0.752], ["O", 0.8235, 0.5736, 0.9096], ["Ta", 0.185, 0.9501, 0.8716], ["Hf", 0.5531, 0.4674, 0.7216], ["O", 0.1553, 0.3276, 0.9624], ["O", 0.3303, 0.6494, 0.9634], ["Ta", 0.5082, 0.5636, 0.8081], ["O", 0.5036, 0.0135, 0.9623], ["O", 0.8247, 0.16, 0.6412], ["O", 0.4582, 0.6994, 0.7931], ["O", 0.1857, 0.0614, 0.8352], ["O", 0.2191, 0.012, 0.6955], ["O", 0.5245, 0.5238, 0.9627], ["Ta", 0.566, 0.2347, 0.7723], ["O", 0.8438, 0.6659, 0.962], ["O", 0.8252, 0.1561, 0.9638], ["O", 0.3195, 0.6592, 0.6437], ["Ta", 0.664, 0.487, 0.9354], ["O", 0.542, 0.8446, 0.9116], ["O", 0.1139, 0.9215, 0.7491], ["O", 0.2865, 0.6004, 0.8465], ["O", 0.0343, 0.325, 0.9143], ["Hf", 0.3094, 0.7608, 0.8193], ["O", 0.5591, 0.2474, 0.8142], ["O", 0.5223, 0.149, 0.6898], ["O", 0.3552, 0.9733, 0.8049], ["Hf", 0.4263, 0.1141, 0.9273], ["O", 0.1998, 0.8657, 0.6411], ["Ta", 0.2757, 0.6388, 0.6867], ["O", 0.5222, 0.3304, 0.9152], ["O", 0.244, 0.3208, 0.8623], ["O", 0.8443, 0.0345, 0.9144], ["O", 0.6851, 0.3279, 0.6402], ["O", 0.4108, 0.1021, 0.8729], ["Ta", 0.7642, 0.0218, 0.8327], ["O", 0.9832, 0.009, 0.638], ["O", 0.0902, 0.5956, 0.69], ["O", 0.9232, 0.0068, 0.7393], ["Ta", 0.0339, 0.1527, 0.9313], ["O", 0.0857, 0.3569, 0.8098], ["N", 0.5349, 0.6517, 0.7055], ["Ta", 0.6793, 0.0183, 0.9349], ["O", 0.9844, 0.8361, 0.8896], ["O", 0.3483, 0.1638, 0.9631], ["Hf", 0.6582, 0.6819, 0.6687], ["O", 0.9799, 0.7506, 0.6986], ["O", 0.0199, 0.4999, 0.9649], ["Ta", 0.0241, 0.4397, 0.7823], ["O", 0.6151, 0.1265, 0.9145], ["N", 0.6443, 0.8423, 0.9629], ["O", 0.1516, 0.1293, 0.9074], ["N", 0.8672, 0.4546, 0.7961], ["O", 0.7622, 0.8603, 0.851], ["N", 0.2075, 0.8166, 0.8517], ["Ta", 0.9074, 0.5762, 0.6746], ["O", 0.6825, 0.8492, 0.6417], ["O", 0.1238, 0.1287, 0.7877], ["O", 0.5221, 0.9115, 0.8338]]}, "structure_after_r2scan": {"lattice_angstrom": [[9.228, 5.328, 0.0], [-9.228, 5.328, 0.0], [0.0, 0.0, 45.322]], "sites_fractional": [["Si", 0.9967, 0.5028, 0.6037], ["Si", 0.1695, 0.8366, 0.6048], ["Si", 0.9955, 0.9975, 0.603], ["Si", 0.1613, 0.3272, 0.6029], ["Si", 0.327, 0.6629, 0.607], ["Si", 0.3301, 0.1649, 0.6051], ["Si", 0.4933, 0.4958, 0.6052], ["Si", 0.6658, 0.8331, 0.6054], ["Si", 0.5008, 0.004, 0.6049], ["Si", 0.67, 0.3333, 0.6054], ["Si", 0.8297, 0.662, 0.6045], ["Si", 0.8293, 0.1636, 0.6036], ["C", 0.1661, 0.6677, 0.5912], ["C", 0.3343, 0.0019, 0.5906], ["C", 0.1647, 0.1629, 0.5897], ["C", 0.329, 0.4984, 0.5911], ["C", 0.4969, 0.832, 0.5931], ["C", 0.4997, 0.3318, 0.5921], ["C", 0.6631, 0.6647, 0.5918], ["C", 0.8292, 0.9984, 0.5898], ["C", 0.6661, 0.1667, 0.5904], ["C", 0.8305, 0.4992, 0.5897], ["C", 0.9982, 0.8302, 0.5915], ["C", 0.9963, 0.333, 0.5913], ["Si", 0.167, 0.6671, 0.5494], ["Si", 0.3337, 0.0007, 0.5491], ["Si", 0.1668, 0.1657, 0.5487], ["Si", 0.3327, 0.5002, 0.5494], ["Si", 0.4992, 0.8329, 0.55], ["Si", 0.5001, 0.3329, 0.5497], ["Si", 0.6658, 0.6661, 0.5495], ["Si", 0.832, 0.9995, 0.5487], ["Si", 0.6664, 0.1667, 0.549], ["Si", 0.8325, 0.4998, 0.5488], ["Si", 0.9998, 0.8322, 0.5494], ["Si", 0.9991, 0.3332, 0.5491], ["C", 0.1667, 0.5, 0.5353], ["C", 0.3333, 0.8333, 0.5353], ["C", 0.1667, 1.0, 0.5353], ["C", 0.3333, 0.3333, 0.5353], ["C", 0.5, 0.6667, 0.5353], ["C", 0.5, 0.1667, 0.5353], ["C", 0.6667, 0.5, 0.5353], ["C", 0.8333, 0.8333, 0.5353], ["C", 0.6667, 1.0, 0.5353], ["C", 0.8333, 0.3333, 0.5353], ["C", 0.0, 0.6667, 0.5353], ["C", 0.0, 0.1667, 0.5353], ["Si", 0.1667, 0.5, 0.4936], ["Si", 0.3333, 0.8333, 0.4936], ["Si", 0.1667, 1.0, 0.4936], ["Si", 0.3333, 0.3333, 0.4936], ["Si", 0.5, 0.6667, 0.4936], ["Si", 0.5, 0.1667, 0.4936], ["Si", 0.6667, 0.5, 0.4936], ["Si", 0.8333, 0.8333, 0.4936], ["Si", 0.6667, 1.0, 0.4936], ["Si", 0.8333, 0.3333, 0.4936], ["Si", 0.0, 0.6667, 0.4936], ["Si", 0.0, 0.1667, 0.4936], ["C", 0.1667, 0.6667, 0.4796], ["C", 0.3333, 0.0, 0.4796], ["C", 0.1667, 0.1667, 0.4796], ["C", 0.3333, 0.5, 0.4796], ["C", 0.5, 0.8333, 0.4796], ["C", 0.5, 0.3333, 0.4796], ["C", 0.6667, 0.6667, 0.4796], ["C", 0.8333, 0.0, 0.4796], ["C", 0.6667, 0.1667, 0.4796], ["C", 0.8333, 0.5, 0.4796], ["C", 0.0, 0.8333, 0.4796], ["C", 0.0, 0.3333, 0.4796], ["Si", 0.1667, 0.6667, 0.438], ["Si", 0.3333, 0.0, 0.438], ["Si", 0.1667, 0.1667, 0.438], ["Si", 0.3333, 0.5, 0.438], ["Si", 0.5, 0.8333, 0.438], ["Si", 0.5, 0.3333, 0.438], ["Si", 0.6667, 0.6667, 0.438], ["Si", 0.8333, 0.0, 0.438], ["Si", 0.6667, 0.1667, 0.438], ["Si", 0.8333, 0.5, 0.438], ["Si", 0.0, 0.8333, 0.438], ["Si", 0.0, 0.3333, 0.438], ["C", 1.0, 0.5, 0.4242], ["C", 0.1667, 0.8333, 0.4242], ["C", 0.0, 0.0, 0.4242], ["C", 0.1667, 0.3333, 0.4242], ["C", 0.3333, 0.6667, 0.4242], ["C", 0.3333, 0.1667, 0.4242], ["C", 0.5, 0.5, 0.4242], ["C", 0.6667, 0.8333, 0.4242], ["C", 0.5, 1.0, 0.4242], ["C", 0.6667, 0.3333, 0.4242], ["C", 0.8333, 0.6667, 0.4242], ["C", 0.8333, 0.1667, 0.4242], ["Si", 1.0, 0.5, 0.3824], ["Si", 0.1667, 0.8333, 0.3824], ["Si", 0.0, 0.0, 0.3824], ["Si", 0.1667, 0.3333, 0.3824], ["Si", 0.3333, 0.6667, 0.3824], ["Si", 0.3333, 0.1667, 0.3824], ["Si", 0.5, 0.5, 0.3824], ["Si", 0.6667, 0.8333, 0.3824], ["Si", 0.5, 1.0, 0.3824], ["Si", 0.6667, 0.3333, 0.3824], ["Si", 0.8333, 0.6667, 0.3824], ["Si", 0.8333, 0.1667, 0.3824], ["C", 0.1667, 0.6667, 0.3685], ["C", 0.3333, 0.0, 0.3685], ["C", 0.1667, 0.1667, 0.3685], ["C", 0.3333, 0.5, 0.3685], ["C", 0.5, 0.8333, 0.3685], ["C", 0.5, 0.3333, 0.3685], ["C", 0.6667, 0.6667, 0.3685], ["C", 0.8333, 0.0, 0.3685], ["C", 0.6667, 0.1667, 0.3685], ["C", 0.8333, 0.5, 0.3685], ["C", 0.0, 0.8333, 0.3685], ["C", 0.0, 0.3333, 0.3685], ["H", 0.1667, 0.6667, 0.3449], ["H", 0.3333, 0.0, 0.3449], ["H", 0.1667, 0.1667, 0.3449], ["H", 0.3333, 0.5, 0.3449], ["H", 0.5, 0.8333, 0.3449], ["H", 0.5, 0.3333, 0.3449], ["H", 0.6667, 0.6667, 0.3449], ["H", 0.8333, 0.0, 0.3449], ["H", 0.6667, 0.1667, 0.3449], ["H", 0.8333, 0.5, 0.3449], ["H", 0.0, 0.8333, 0.3449], ["H", 0.0, 0.3333, 0.3449], ["Si", 0.0045, 0.5016, 0.9999], ["Si", 0.1667, 0.8325, 0.0012], ["Si", 0.0023, 0.0018, 0.0002], ["Si", 0.1671, 0.3305, 0.9996], ["Si", 0.3344, 0.6656, 0.0001], ["Si", 0.3367, 0.1659, 0.9994], ["Si", 0.5053, 0.503, 1.0], ["Si", 0.667, 0.8358, 0.0], ["Si", 0.4995, 0.0009, 0.9994], ["Si", 0.6706, 0.3366, 0.001], ["Si", 0.8386, 0.669, 0.9995], ["Si", 0.8337, 0.1657, 0.0003], ["C", 0.1698, 0.6665, 0.0143], ["C", 0.3344, 0.9997, 0.0139], ["C", 0.1701, 0.1674, 0.0135], ["C", 0.3352, 0.4987, 0.013], ["C", 0.499, 0.8338, 0.0136], ["C", 0.5022, 0.3353, 0.0136], ["C", 0.6706, 0.6693, 0.0134], ["C", 0.8348, 0.0004, 0.014], ["C", 0.6675, 0.1675, 0.0135], ["C", 0.8381, 0.5023, 0.0138], ["C", 0.0009, 0.8351, 0.0141], ["C", 0.0014, 0.3329, 0.0133], ["Si", 0.1675, 0.6666, 0.0556], ["Si", 0.3336, 0.9998, 0.0554], ["Si", 0.1674, 0.1668, 0.0553], ["Si", 0.3336, 0.4994, 0.0552], ["Si", 0.4992, 0.8334, 0.0554], ["Si", 0.5, 0.3337, 0.0554], ["Si", 0.6677, 0.6673, 0.0553], ["Si", 0.8334, 0.9997, 0.0555], ["Si", 0.6666, 0.1666, 0.0554], ["Si", 0.8345, 0.5006, 0.0555], ["Si", 0.9996, 0.8336, 0.0555], ["Si", 1.0, 0.3331, 0.0553], ["C", 0.1667, 0.5, 0.0693], ["C", 0.3333, 0.8333, 0.0693], ["C", 0.1667, 1.0, 0.0693], ["C", 0.3333, 0.3333, 0.0693], ["C", 0.5, 0.6667, 0.0693], ["C", 0.5, 0.1667, 0.0693], ["C", 0.6667, 0.5, 0.0693], ["C", 0.8333, 0.8333, 0.0693], ["C", 0.6667, 1.0, 0.0693], ["C", 0.8333, 0.3333, 0.0693], ["C", 0.0, 0.6667, 0.0693], ["C", 0.0, 0.1667, 0.0693], ["Si", 0.1667, 0.5, 0.1111], ["Si", 0.3333, 0.8333, 0.1111], ["Si", 0.1667, 1.0, 0.1111], ["Si", 0.3333, 0.3333, 0.1111], ["Si", 0.5, 0.6667, 0.1111], ["Si", 0.5, 0.1667, 0.1111], ["Si", 0.6667, 0.5, 0.1111], ["Si", 0.8333, 0.8333, 0.1111], ["Si", 0.6667, 1.0, 0.1111], ["Si", 0.8333, 0.3333, 0.1111], ["Si", 0.0, 0.6667, 0.1111], ["Si", 0.0, 0.1667, 0.1111], ["C", 0.1667, 0.6667, 0.125], ["C", 0.3333, 0.0, 0.125], ["C", 0.1667, 0.1667, 0.125], ["C", 0.3333, 0.5, 0.125], ["C", 0.5, 0.8333, 0.125], ["C", 0.5, 0.3333, 0.125], ["C", 0.6667, 0.6667, 0.125], ["C", 0.8333, 0.0, 0.125], ["C", 0.6667, 0.1667, 0.125], ["C", 0.8333, 0.5, 0.125], ["C", 0.0, 0.8333, 0.125], ["C", 0.0, 0.3333, 0.125], ["Si", 0.1667, 0.6667, 0.1667], ["Si", 0.3333, 0.0, 0.1667], ["Si", 0.1667, 0.1667, 0.1667], ["Si", 0.3333, 0.5, 0.1667], ["Si", 0.5, 0.8333, 0.1667], ["Si", 0.5, 0.3333, 0.1667], ["Si", 0.6667, 0.6667, 0.1667], ["Si", 0.8333, 0.0, 0.1667], ["Si", 0.6667, 0.1667, 0.1667], ["Si", 0.8333, 0.5, 0.1667], ["Si", 0.0, 0.8333, 0.1667], ["Si", 0.0, 0.3333, 0.1667], ["C", 1.0, 0.5, 0.1804], ["C", 0.1667, 0.8333, 0.1804], ["C", 0.0, 0.0, 0.1804], ["C", 0.1667, 0.3333, 0.1804], ["C", 0.3333, 0.6667, 0.1804], ["C", 0.3333, 0.1667, 0.1804], ["C", 0.5, 0.5, 0.1804], ["C", 0.6667, 0.8333, 0.1804], ["C", 0.5, 1.0, 0.1804], ["C", 0.6667, 0.3333, 0.1804], ["C", 0.8333, 0.6667, 0.1804], ["C", 0.8333, 0.1667, 0.1804], ["Si", 1.0, 0.5, 0.2222], ["Si", 0.1667, 0.8333, 0.2222], ["Si", 0.0, 0.0, 0.2222], ["Si", 0.1667, 0.3333, 0.2222], ["Si", 0.3333, 0.6667, 0.2222], ["Si", 0.3333, 0.1667, 0.2222], ["Si", 0.5, 0.5, 0.2222], ["Si", 0.6667, 0.8333, 0.2222], ["Si", 0.5, 1.0, 0.2222], ["Si", 0.6667, 0.3333, 0.2222], ["Si", 0.8333, 0.6667, 0.2222], ["Si", 0.8333, 0.1667, 0.2222], ["C", 0.1667, 0.6667, 0.2361], ["C", 0.3333, 0.0, 0.2361], ["C", 0.1667, 0.1667, 0.2361], ["C", 0.3333, 0.5, 0.2361], ["C", 0.5, 0.8333, 0.2361], ["C", 0.5, 0.3333, 0.2361], ["C", 0.6667, 0.6667, 0.2361], ["C", 0.8333, 0.0, 0.2361], ["C", 0.6667, 0.1667, 0.2361], ["C", 0.8333, 0.5, 0.2361], ["C", 0.0, 0.8333, 0.2361], ["C", 0.0, 0.3333, 0.2361], ["H", 0.1667, 0.6667, 0.2597], ["H", 0.3333, 0.0, 0.2597], ["H", 0.1667, 0.1667, 0.2597], ["H", 0.3333, 0.5, 0.2597], ["H", 0.5, 0.8333, 0.2597], ["H", 0.5, 0.3333, 0.2597], ["H", 0.6667, 0.6667, 0.2597], ["H", 0.8333, 0.0, 0.2597], ["H", 0.6667, 0.1667, 0.2597], ["H", 0.8333, 0.5, 0.2597], ["H", 0.0, 0.8333, 0.2597], ["H", 0.0, 0.3333, 0.2597], ["O", 0.8118, 0.5705, 0.8522], ["O", 0.3078, 0.6549, 0.7276], ["Ta", 0.6852, 0.1813, 0.6727], ["O", 0.1198, 0.6195, 0.9123], ["Ta", 0.7799, 0.0469, 0.7463], ["N", 0.4993, 0.5526, 0.847], ["O", 0.6736, 0.3529, 0.9648], ["O", 0.3675, 0.2845, 0.6998], ["O", 0.6298, 0.8381, 0.746], ["O", 0.3372, 0.314, 0.8083], ["O", 0.2546, 0.9224, 0.9163], ["Ta", 0.0016, 0.9064, 0.7095], ["O", 0.0189, 0.7526, 0.8041], ["N", 0.3357, 0.5385, 0.9111], ["Ta", 0.4932, 0.0383, 0.8461], ["O", 0.3046, 0.0815, 0.7559], ["O", 0.8136, 0.6412, 0.6411], ["O", 0.3556, 0.8438, 0.6861], ["N", 0.4761, 0.4869, 0.6436], ["Ta", 0.8488, 0.576, 0.8125], ["O", 0.0089, 0.0149, 0.9642], ["O", 0.1547, 0.3028, 0.6384], ["Ta", 0.4728, 0.657, 0.7418], ["O", 0.8069, 0.8422, 0.6896], ["O", 0.4687, 0.4833, 0.7574], ["O", 0.3243, 0.1663, 0.6422], ["Ta", 0.8593, 0.0191, 0.6688], ["O", 0.6435, 0.6444, 0.9132], ["N", 0.7488, 0.0732, 0.6975], ["Ta", 0.3275, 0.5072, 0.8682], ["O", 0.0312, 0.0935, 0.6897], ["Hf", 0.7913, 0.7018, 0.8794], ["Ta", 0.1462, 0.9214, 0.7785], ["O", 0.5928, 0.0564, 0.753], ["Ta", 0.3332, 0.9898, 0.6701], ["O", 0.9419, 0.1111, 0.8405], ["O", 0.1528, 0.8188, 0.966], ["O", 0.7758, 0.0178, 0.7909], ["Ta", 0.509, 0.6879, 0.9354], ["O", 0.697, 0.5085, 0.6905], ["Ta", 0.1562, 0.4913, 0.9338], ["O", 0.5868, 0.3114, 0.7536], ["Ta", 0.3103, 0.3387, 0.6646], ["O", 0.6861, 0.0872, 0.8565], ["O", 0.9874, 0.5182, 0.6392], ["Ta", 0.1361, 0.1883, 0.8262], ["O", 0.1527, 0.591, 0.7821], ["O", 0.5102, 0.0312, 0.6411], ["O", 0.2422, 0.4443, 0.6864], ["Hf", 0.0343, 0.7236, 0.9314], ["O", 0.6784, 0.5614, 0.7972], ["O", 0.8174, 0.3564, 0.691], ["O", 0.9072, 0.2567, 0.751], ["O", 0.8275, 0.563, 0.9117], ["Ta", 0.2101, 0.9502, 0.8757], ["Hf", 0.5372, 0.414, 0.7219], ["O", 0.1575, 0.3256, 0.9627], ["O", 0.333, 0.6457, 0.963], ["Ta", 0.481, 0.508, 0.8058], ["O", 0.5058, 0.0103, 0.9629], ["O", 0.815, 0.1473, 0.6408], ["O", 0.4266, 0.645, 0.7908], ["O", 0.1589, 0.0472, 0.848], ["O", 0.1975, 0.9876, 0.6965], ["O", 0.5256, 0.5219, 0.9629], ["Ta", 0.4889, 0.1286, 0.7705], ["O", 0.8439, 0.6612, 0.963], ["O", 0.827, 0.1536, 0.964], ["O", 0.3112, 0.6522, 0.6431], ["Ta", 0.6634, 0.4823, 0.9369], ["O", 0.544, 0.8435, 0.9114], ["O", 0.0381, 0.8303, 0.7453], ["O", 0.2422, 0.5899, 0.8457], ["O", 0.042, 0.3187, 0.9143], ["Hf", 0.3083, 0.7318, 0.8119], ["O", 0.5163, 0.1543, 0.813], ["O", 0.5099, 0.1433, 0.6901], ["O", 0.313, 0.899, 0.7878], ["Hf", 0.4339, 0.1133, 0.9296], ["O", 0.1956, 0.8616, 0.6405], ["Ta", 0.2569, 0.6294, 0.6856], ["O", 0.523, 0.3294, 0.9165], ["O", 0.2123, 0.3134, 0.8606], ["O", 0.8506, 0.0268, 0.9152], ["O", 0.696, 0.3351, 0.6412], ["O", 0.419, 0.1082, 0.8776], ["Ta", 0.7482, 0.9802, 0.8317], ["O", 0.9759, 0.9943, 0.6381], ["O", 0.0708, 0.5782, 0.6913], ["O", 0.9153, 0.9887, 0.7387], ["Ta", 0.0411, 0.1458, 0.9317], ["O", 0.0857, 0.3171, 0.8039], ["N", 0.526, 0.6044, 0.7057], ["Ta", 0.6859, 0.0165, 0.9352], ["O", 0.0013, 0.818, 0.8915], ["O", 0.3483, 0.1624, 0.9639], ["Hf", 0.6495, 0.6521, 0.6688], ["O", 0.9568, 0.7275, 0.6913], ["O", 0.0227, 0.511, 0.9636], ["Ta", 0.0029, 0.3983, 0.7816], ["O", 0.6254, 0.1308, 0.9162], ["N", 0.6452, 0.8382, 0.9626], ["O", 0.1607, 0.1159, 0.9095], ["N", 0.8573, 0.4105, 0.8026], ["O", 0.7595, 0.8258, 0.85], ["N", 0.2879, 0.8689, 0.8491], ["Ta", 0.8866, 0.5414, 0.672], ["O", 0.6778, 0.8334, 0.6422], ["O", 0.0931, 0.0499, 0.7934], ["O", 0.5206, 0.8839, 0.8251]]}, "definitions": "The barrier for holes is the channel's valence edge less the insulator's, and that for electrons is the insulator's conduction edge less the channel's. By our own rule, the glass's valence edge passes over one filled level for every 20 anions, which in oxides usually puts it 0.2 to 0.7 eV under the highest, and with nitrogen can put it further. Its conduction edge passes over up to as many empty levels that are spread over fewer than ten atoms.", "run_times": ["r²SCAN and HSE06 on the channel's crystal (8 atoms): 8 s on 16 vCPUs (Intel Xeon).", "melt, quench and vibrations of the glass with PET-MAD, 6 runs (99 atoms): 874 to 940 s each on 4 vCPUs (Intel Xeon).", "r²SCAN relaxation of the glass in the DFT code, 6 runs (99 atoms): 133 to 1,050 s each on 16 vCPUs (AMD EPYC, Intel Xeon).", "levels of the glass in the DFT code, once with HSE06 and twice with dielectric-dependent PBE0, 6 runs (99 atoms): 275 to 479 s each on 16 vCPUs (AMD EPYC, Intel Xeon).", "melt and quench of the insulator on the channel with PET-MAD, 10 runs (278 atoms): 1,269 to 2,013 s each on 16 vCPUs (AMD EPYC).", "r²SCAN relaxation of the stack in the DFT code, 10 runs (374 atoms): 279 to 721 s each on 16 vCPUs (AMD EPYC, Intel Xeon)."]}